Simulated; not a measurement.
{"series": "The residual resistivity of Os2Al3 (Os2Al3 type) as it loses its order", "what_changes": "the long-range chemical order, and lastly the lattice", "about": "These values are gathered from the members' own records, and the series may have further members that aren't given here. A pair of members is compared in the methods that have both. The methods disagree on it if two put it in opposite orders, each by more than any stated margin, and it's otherwise too close to tell if one is within that margin. Signs are counted likewise. A percentage is null where the mean size is within the margin. Agreement between methods doesn't show that they're right.", "quantities": [{"quantity": "the residual resistivity, in µΩ·cm", "methods_and_checks": [{"for": ["an order of 0.75", "an order of 0.00"], "about": "The Kubo–Greenwood formula on plane-wave DFT in VASP, with our own extrapolation from an added scattering rate η to none, in three random supercells of about 200 sites, with their atoms at rest after relaxations by a learned potential and then PBEsol. The cells' scatter leaves a value unsure by several per cent or more, in all the methods alike, so close members' order is unsure. We didn't calculate whether a crystal would hold so much disorder. We compared about 680 of our results with about 3 defects for each 100 sites, in PBEsol, with the dilute limit by another method and program, which they needn't match exactly. In hosts with ample carriers, about 530 defects with no spin gave a median of 0.99 times that limit, with four fifths between 0.78 and 1.22 times, and all between 0.3 and 2.5. Another 70 weak scatterers, whose limit is under 5 µΩ·cm, gave 0.8 to 2.3 times, and 34 that were run with spin 0.2 to 1.9. In semimetals and other hosts with few carriers, 46 gave 0.1 to 3.3 times. That leaves out the cases that we call unresolved and ten whose guests lay in another place, and no larger amount was compared. The functionals share these errors, so their spread is no bound on them. This method narrowly passed its lab check on crystals. r²SCAN (or PBEsol, for three with moments) was off by a factor of 1.32 on average, where our limit for passing is 1.35, against the measured residual resistivities of 21 crystals with 2 to 26% of vacancies or solutes. It gave 0.6 to 1.3 times the measured value, but 3.5 times for one nitride whose perfect crystal is unstable. It put in the right order all ten pairs that differ only in amount, and whose measured values differ by over 20%. None had interstitials or exchanged atoms, and none was of NiAl, TiN, Ru, Mo, Rh or Ir."}, {"for": ["amorphous"], "about": "The Kubo–Greenwood formula on plane-wave DFT in VASP, with our own extrapolation from an added scattering rate η to none, in three glasses of about 140 atoms that a learned potential quenched, with their atoms at rest after relaxations by a learned potential and then PBEsol. The cells' scatter leaves a value unsure by several per cent or more, in all the methods alike, so close members' order is unsure. We haven't tested the size of the glass's cell, or the speed of its quench. This method missed its lab check on glasses. r²SCAN (or PBEsol, for one with moments) was off by a factor of 1.5 on average, where our limit for passing is 1.35, against the measured resistivities of 14 amorphous alloys of transition metals with Si, Al or N. It was too low for 12 of them, and sevenfold too low for the richest in Si. It also put two of Ti with Si in the wrong order, among three pairs that differ only in composition. All were of two elements, only one had N, and none had Cu, Ru, Rh, Ir, B, C, O or two transition metals."}], "members": [{"member": "an order of 0.75", "note": "Its moments began parallel, and its electrons' spins never flip. Unaligned moments or spin–orbit coupling could raise the value. r²SCAN tends to overestimate metals' moments. Above about 300 µΩ·cm, localisation and the functionals' too small gaps matter, so the true value may be far higher. Spin–orbit coupling, which these values lack, raised the resistivity of a lone defect of their sort by 25% in our other runs. ", "PBEsol": 355.0, "r²SCAN": 397.0, "LDA": 344.0}, {"member": "an order of 0.00", "note": "Its moments began parallel, and its electrons' spins never flip. Unaligned moments or spin–orbit coupling could raise the value. r²SCAN tends to overestimate metals' moments. In the relaxation up to 31% of a cell's atoms on sites moved by over 0.6 Å, so the lattice has partly rebuilt itself, and the name says only how it began. A cell changed its shape by 8%, which a film's surroundings might not allow.", "PBEsol": 280.0, "r²SCAN": 299.0, "LDA": 276.0}, {"member": "amorphous", "note": "Above about 300 µΩ·cm, localisation and the functionals' too small gaps matter, so the true value may be far higher. A glass began to crystallise in its first quench, and was cooled again faster.", "r²SCAN": 319.0, "PBEsol": 294.0, "LDA": 289.0}], "agreement": {"margin": 2.0, "all methods": {"on_each_member's_sign": {"agree": 3, "disagree": 0}, "on_each_pair's_order": {"agree": 3, "disagree": 0}}, "r²SCAN against PBEsol": {"on_each_member's_sign": {"agree": 3, "disagree": 0}, "on_each_pair's_order": {"agree": 3, "disagree": 0}, "mean_difference": 28.7, "mean_absolute_difference_as_percent_of_the_mean_size": 9.3, "mean_absolute_difference_in_changes_between_members_as_percent_of_their_mean_size": 30.7}, "LDA against PBEsol": {"on_each_member's_sign": {"agree": 3, "disagree": 0}, "on_each_pair's_order": {"agree": 3, "disagree": 0}, "mean_difference": -6.67, "mean_absolute_difference_as_percent_of_the_mean_size": 2.2, "mean_absolute_difference_in_changes_between_members_as_percent_of_their_mean_size": 9.3}}}]}